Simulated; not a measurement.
{"formula": "CaBi2O(BO3)2", "space_group": "Pnma", "property": "effective masses", "method": {"name": "r²SCAN+rVV10 without spin–orbit coupling or phonons, as the bare bands' conductivity masses, averaged over each edge's carriers at 300 K", "program": "The DFT code and BoltzTraP2 26.3.1", "known_error": "Without spin–orbit coupling, masses in compounds of Tl, Pb, Bi, Po or At can be far off, and in our tests on two lead chalcogenides were about four times the measured ones or more."}, "notes": ["The layers lie in the ac plane.", "A carrier's mass is the harmonic mean over directions.", "The distance to the next band is the least at one k-point, among the states within 0.1 eV of the edge.", "Spin–orbit coupling on its heavy atoms can change the masses markedly.", "The remaining notes are on the crystal's structure and ground state.", "Without spin–orbit coupling, a wide gap in r²SCAN+rVV10 of an oxide of Bi is typically within about 10% of the measured edge of absorption.", "With spin–orbit coupling a gap in r²SCAN+rVV10 is usually too narrow, so it needn't be nearer the real one than the gap without."], "caution": "The crystal's structure or ground state is in some doubt; see the notes after the results.", "structure": {"cell": {"a": 8.856, "b": 12.453, "c": 5.443}, "sites": [["Ca", "4c", 0.168, 0.25, 0.0462], ["Bi", "8d", 0.1711, 0.589, 0.0611], ["B", "8d", 0.017, 0.1191, 0.5106], ["O", "4c", 0.366, 0.25, 0.4682], ["O", "8d", 0.0933, 0.1094, 0.2952], ["O", "8d", 0.1028, 0.1212, 0.7259], ["O", "8d", 0.1366, 0.6219, 0.4636]], "relaxed_in": "r²SCAN+rVV10", "starting_structure": "a calculated one from the Materials Project"}, "values": {"electron_mass_mₑ": 0.58, "electron_masses_by_direction_mₑ": {"along a": 0.3, "along c": 0.81, "along b": 1.7}, "electron_mass_within_layers_mₑ": 0.43, "electron_density_of_states_mass_mₑ": 0.72, "effective_density_of_conduction_states_at_300_K_per_cm3": 1.5e+19, "conduction_bottom_at": "Γ", "distance_to_the_next_conduction_band_eV": 0.15, "hole_mass_mₑ": 0.89, "hole_masses_by_direction_mₑ": {"along a": 0.53, "along b": 1.1, "along c": 1.7}, "hole_mass_within_layers_mₑ": 0.81, "hole_density_of_states_mass_mₑ": 0.95, "effective_density_of_valence_states_at_300_K_per_cm3": 2.3e+19, "valence_top_at": "Γ", "distance_to_the_next_valence_band_eV": 0.12}, "ground_state": {"method": "r²SCAN+rVV10", "program": "dft", "energy_above_hull_meV_per_atom": 0, "magnetic_order": "none"}, "notes_on_the_results": {"notes": ["The remaining notes are on the crystal's structure and ground state.", "The ground state's band edges weren't searched for again with spin–orbit coupling, so its gap with that may be too wide."]}, "run_times": {"this_property": ["r²SCAN+rVV10 single point with band energies, 6 runs (48 atoms, 24 k-points): from 23 s (bands at 26 k-points) to 93 s (bands at 181 k-points) on 16 vCPUs (AMD EPYC), summing to 6.9 min.", "BoltzTraP2, band interpolation and Boltzmann transport (48 atoms, 8 bands, 473 irreducible k-points): 8 s on 4 vCPUs (Intel Xeon).", "Together these used 1.8 vCPU-hours."]}}